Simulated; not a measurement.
{"formula": "Mn5Al8", "space_group": "R3m", "property": "vacancy", "of": {"defect": "Mn vacancy", "site": ["Mn", "3a", 0, 0, 0], "ends_as": "Al on Mn's site beside a vacancy of Al", "charge": 0}, "method": {"name": "r²SCAN supercell, relaxed in a fixed cell", "program": "dft", "known_error": "In 25 pure metals the vacancy's energy was 0.3 eV from the measured one on average and up to 1.1 eV off; no alloy or metallic compound was checked, and of magnetic compounds only two oxides, whose O vacancies were 0.3 and 0.9 eV too high."}, "notes": ["It is in a ferrimagnetic supercell of 104 atoms that repeats every 12.8 Å.", "In the compound the chemical potential of Mn is at most its element's, and wherever it is lower, the vacancy costs less by as much.", "An element's sites are numbered in the order in which the structure lists them.", "The remaining notes are on the crystal's structure and ground state.", "A real form can lie above another if it is made at high pressure or temperature. DFT can also misrank two forms, as r²SCAN puts rutile above anatase, and hcp Co above bcc.", "r²SCAN can give a metal moments that are too large, or that the real one lacks, and can choose the wrong order.", "r²SCAN's large moments on Mn made several metals' volumes over 5% too large in our tests."], "caution": "The crystal's structure or ground state is in some doubt; see the notes after the results.", "values": {"formation_energy_with_its_atom_put_in_its_element_eV": 0.55, "the_same_with_no_atom_moved_eV": 2.09, "element_as": "antiferromagnetic δ-Mn (space group Im-3m, lower in r²SCAN than its usual form)", "change_of_net_moment_muB": 2.6}, "structure": {"cell": {"a": 12.85, "c": 7.892}, "sites": [["Mn", "3a", 0, 0, 0], ["Mn", "9b", 0.0783, 0.9217, 0.7699], ["Mn", "9b", 0.1162, 0.8838, 0.1015], ["Mn", "9b", 0.2153, 0.7847, 0.6253], ["Al", "3a", 0, 0, 0.5356], ["Al", "9b", 0.1175, 0.8825, 0.4487], ["Al", "9b", 0.2152, 0.7848, 0.2704], ["Al", "9b", 0.2612, 0.7388, 0.925], ["Al", "18c", 0.001, 0.3767, 0.5294]], "relaxed_in": "r²SCAN", "starting_structure": "a calculated one from the Materials Project"}, "ground_state": {"method": "r²SCAN", "program": "dft", "energy_above_hull_meV_per_atom": 107, "magnetic_order": "ferrimagnetic"}, "notes_on_the_results": {"notes": ["Of the sites that DFT relaxed, the cheapest is Mn1.", "Relaxing moves the nearest atoms: 9 Mn by between 0.05 Å inwards and 0.08 Å outwards; 3 Al by between 2.52 Å inwards and 0.08 Å outwards. One Al atom moves into the empty site and leaves its own, so the defect is an antisite beside a vacancy of Al. The distances that shorten by 0.4 Å or more, to under 3.6 Å, are 1 Al–Mn from 5.12 to 2.56 Å, 2 Al–Mn from 4.16 to 2.58 Å and 3 Al–Mn from 4.37 to 2.67 Å.", "A learned potential (PET-OMat) gave DFT its first guess, and found no other low minimum by pushing the atoms around this vacancy. Also relaxed: Mn1 from the undistorted crystal, 1.37 eV higher (its largest move is Mn's 0.20 Å). That comparison is only on the relaxation's coarser k-points. Further sites were relaxed only with that potential, which puts Mn4, Mn2, another Mn2 and 3 more higher, though it can misrank them.", "The remaining notes are on the crystal's structure and ground state.", "Another structure of this formula, one built by analogy with a form of Fe₅Al₈, in space group I-43m, lies 95 meV per atom below the crystal.", "A non-collinear magnetic order, of which none was calculated, is likely to be lower.", "In its magnetic order, a distortion strains the crystal by up to 0.8% and shifts atoms by up to 0.05 Å, which is averaged out in the structure that is given."]}, "run_times": {"this_property": ["The learned potential PET-OMat, relaxations of a supercell with a vacancy (103 atoms, 7 defect positions): 87 s on 16 vCPUs (AMD EPYC).", "r²SCAN relaxation in a fixed cell, 2 runs (16 k-points, spin-polarised, 6 steps): 2.5 min (104 atoms) and 3.1 min (103 atoms) on 16 vCPUs (AMD EPYC).", "r²SCAN single point (26 atoms, 480 k-points, spin-polarised): 11 s on one H100 GPU.", "r²SCAN single point (26 atoms, 4×4×4 k-mesh, spin-polarised): 29 s on 16 vCPUs (AMD EPYC).", "r²SCAN single point, 2 runs (103 atoms, spin-polarised): 86 s (16 k-points) and 7.5 min (120 k-points) on 16 vCPUs (AMD EPYC).", "r²SCAN relaxation in a fixed cell (103 atoms, 16 k-points, spin-polarised, 6 steps): 4.2 min on 16 vCPUs (AMD EPYC).", "Together these used 5.5 vCPU-hours and 11 s of an H100.", "Its runs, timed or not, include those on the perfect crystal, but not any shared ones behind its element's energy."]}}